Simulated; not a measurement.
{"formula": "Ba5Dy8Zn4O21", "space_group": "I4/m", "property": "electronic permittivity and Born charges", "method": {"name": "HSE06 perturbation theory, with the ions held, on the structure from r²SCAN", "program": "our DFT code", "known_error": "In our tests of HSE06 on 19 crystals without moments, the electronic permittivity was typically 2% from the measured one, and at worst 35% too low, but no tested crystal had 4f in the core."}, "notes": ["The indices and the reflectance, at normal incidence, hold well below the gap and above the vibrations, and the polarisability is by Clausius and Mossotti's relation. A single permittivity is a mean over directions, and the single index and the reflectance follow from the mean electronic permittivity. The principal indices are listed lowest first, and the birefringence is their spread.", "Tensors have x along a and y in the plane of a and b, and a Born tensor is that of the atom at its site's listed position, with a row for each direction of the field. An element's sites are numbered in the structure's order.", "The structure's stability wasn't tested in HSE06.", "The remaining notes are on the crystal's structure and ground state.", "Dy is calculated as trivalent, with its 4f electrons held in the core, so their moment and levels are left out. Its PAW file is pslibrary's, regenerated with an added f projector that was set by agreement with VASP.", "The gap in r²SCAN is usually too narrow, but the 4f levels that are left out, above all Pr's and Tb's, can really lie inside a wide gap, and make the real one narrower still."], "caution": "Some of these results are doubtful; see the notes after them.", "structure": {"cell": {"a": 13.743, "c": 5.701}, "sites": [["Ba", "2a", 0, 0, 0], ["Ba", "8h", 0.1392, 0.4649, 0], ["Dy", "8h", 0.1676, 0.7527, 0], ["Dy", "8h", 0.3571, 0.5881, 0], ["Zn", "8h", 0.0406, 0.2509, 0], ["O", "2b", 0, 0, 0.5], ["O", "8h", 0.037, 0.6284, 0], ["O", "16i", 0.0476, 0.8221, 0.2491], ["O", "16i", 0.1476, 0.2583, 0.2467]], "relaxed_in": "r²SCAN", "starting_structure": "a measured one from the Crystallography Open Database"}, "values": {"electronic_permittivity": 3.98, "refractive_index": 1.99, "principal_refractive_indices": [1.993, 1.996, 1.996], "birefringence": 0.002, "reflectance_below_the_gap": 0.11, "electronic_polarisability_Å3_per_formula_unit": 64.0, "electronic_permittivity_tensor": [[3.98, 0, 0], [0, 3.98, 0], [0, 0, 3.97]], "born_charges_e": [{"site": "Ba1", "mean": 2.74, "tensor": [[2.61, -0.02, 0], [0.02, 2.61, 0], [0, 0, 3.01]]}, {"site": "Ba2", "mean": 2.74, "tensor": [[2.73, 0, 0], [0.05, 2.78, 0], [0, 0, 2.7]]}, {"site": "Dy1", "mean": 3.75, "tensor": [[3.81, -0.21, 0], [-0.21, 3.71, 0], [0, 0, 3.73]]}, {"site": "Dy2", "mean": 3.7, "tensor": [[3.86, 0.08, 0], [0, 3.56, 0], [0, 0, 3.68]]}, {"site": "Zn", "mean": 2.11, "tensor": [[2.26, 0.13, 0], [0.12, 1.71, 0], [0, 0, 2.35]]}, {"site": "O1", "mean": -2.58, "tensor": [[-2.89, -0.01, 0], [0.01, -2.89, 0], [0, 0, -1.96]]}, {"site": "O2", "mean": -2.45, "tensor": [[-2.51, 0.02, 0], [0.02, -2.69, 0], [0, 0, -2.16]]}, {"site": "O3", "mean": -2.51, "tensor": [[-2.56, -0.08, 0.1], [-0.03, -2.3, -0.48], [0.12, -0.48, -2.67]]}, {"site": "O4", "mean": -2.43, "tensor": [[-2.45, -0.2, -0.09], [-0.24, -2.24, -0.1], [-0.12, -0.15, -2.61]]}]}, "ground_state": {"method": "r²SCAN", "program": "our DFT code", "energy_above_hull_meV_per_atom": 0, "magnetic_order_without_4f_moments": "none"}, "notes_on_the_results": {"notes": ["The field's k-mesh was a little too coarse. So HSE06's response is corrected by two thirds of the change that r²SCAN shows from that mesh to a converged one, since HSE06's electronic permittivity changed by about that share in our tests. Uncorrected, the mean electronic permittivity is 3.97."]}, "run_times": {"this_property": ["Our DFT code, HSE06 single point (38 atoms, 3×3×3 k-mesh): 3.4 min on 16 vCPUs (AMD EPYC).", "Our DFT code, HSE06 DFPT permittivity and Born charges with their ground state (38 atoms, 3×3×3 k-mesh): 3.9 h on 32 vCPUs (Intel Xeon).", "Our DFT code, r²SCAN DFPT permittivity and Born charges with their ground state, 2 runs (38 atoms): 7.3 min (24 k-points, 24-point k-mesh for the field's response in a reduced basis) and 8.3 min (3×3×3 k-mesh) on 16 vCPUs.", "Together these used 129 vCPU-hours."]}}